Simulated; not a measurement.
{"material": "amorphous Zr₄₇Al₃₁Hf₁₁Y₁₁ oxynitride with 12% N", "nominal_atomic_percent": {"Al": 11.53, "Hf": 4.09, "N": 7.54, "O": 55.27, "Y": 4.09, "Zr": 17.48}, "how_its_cells_were_made": "The learned potential PET-MAD-S 1.6 cooled 6 melts of about 100 atoms (starting temperature 3500 to 4100 K) at 77 to 91 K/ps, with its pressure corrected to DFT's, to 45% of their starting temperature, and then to 300 K in a few ps. VASP, in r²SCAN+rVV10 without spin, then relaxed each glass's atoms and volume at 0 K. Springs kept the hot anions from pairing. So fast a quench leaves more disorder than a real glass has, and the composition may really crystallise or unmix.", "cells": 6, "density": {"method": "The volume that VASP's r²SCAN+rVV10 gave after the learned potential's quench.", "known_error": "It was 4% from the measured density (root mean square) in 45 oxide glasses and dense films.", "g_per_cm3": 5.42}, "thermal_conductivity": {"method": "Calculated by the harmonic theory of Allen and Feldman, in r²SCAN+rVV10 without spin, by our plane-wave PAW DFT code. That relaxed each cell's atoms again at its volume, to 0.003 eV/Å, and found its force constants by perturbation theory, at 500 eV and Γ. They were interpolated to 4×4×4 wavevectors, with the long-ranged forces of the Born charges. A mode's diffusivity sums its couplings to the others by the heat flux, and we gave that sum's delta function a Gaussian's standard deviation of 1.2 to 1.3 meV, which is four spacings of the lower half of the modes. The modes have Bose–Einstein statistics, and the structure is frozen at every temperature. Anharmonicity, the long free paths of sound waves, any electrons' heat and a film's interfaces are left out.", "known_error": "It usually reads low, and it failed its check on films. For about 55 bulk oxide glasses at room temperature, it gave a median 0.8 of the measured value, and 0.65 to 1.1 for eight in ten. About a quarter of those were measured as diffusivities, which we multiplied by our own heat capacities. For 19 oxide and nitride films the median was 0.8 too, but that range was 0.5 to 1.6, and it predicted the changes between one laboratory's films no better than assuming none. In–Zn and In–Ga–Zn oxides read 0.45 to 0.75, and no oxide of Hf or Zr could be checked. Other temperatures are nearly unchecked, and the cold values can be much lower still, as Si₃N₄'s was at 100 K.", "numerical_tests": "In tests on three to fourteen oxide cells each, other k-points, a higher cutoff or HSE06 moved the value at 300 K by under 2%. Twice the atoms moved Al₂O₃'s by 2%, and SiO₂'s by −1 ± 8%. VASP's force constants, with our own sum, agreed within 3% in two cells.", "cautions": ["Some of these results are doubtful; see the notes after them."], "at_300_k_w_per_m_k": 0.992, "its_standard_error_over_the_cells": 0.01, "by_cell_at_300_k_w_per_m_k": {"1": 1.04, "2": 0.946, "3": 0.962, "4": 0.976, "5": 0.999, "6": 1.03}, "thermal_diffusivity_at_300_k_mm2_per_s": 0.401, "by_temperature_w_per_m_k": {"100 K": 0.459, "150 K": 0.659, "200 K": 0.807, "250 K": 0.915, "300 K": 0.992, "400 K": 1.09, "500 K": 1.14, "600 K": 1.18}, "notes_on_the_results": {"cautions": ["In cell 5, some interpolated modes away from Γ are imaginary, and are left out."]}}, "minimum_thermal_conductivity": {"method": "Cahill and Pohl's formula, for comparison, with the speeds of sound from Voigt's averages of VASP's r²SCAN+rVV10 elastic constants. For those a learned potential proposed how the ions follow a strain.", "known_error": "For about 75 oxides and nitrides, the value at 300 K was a median 1.0 times the measured one, and 0.7 to 1.6 for eight in ten. Such cells' Young's moduli average about a fifth under the measured ones, so the speeds are probably a tenth low.", "longitudinal_and_transverse_speeds_km_per_s": [5.95, 3.08], "at_300_k_w_per_m_k": 1.1, "at_high_temperature_w_per_m_k": 1.3}, "thermodynamics": {"method": "Our harmonic sums over the same r²SCAN+rVV10 modes of our DFT code, at constant volume.", "known_error": "They weren't checked against measurements. They leave out anharmonicity, expansion, the glass transition and the configurational entropy.", "heat_capacity_j_per_g_k": {"100 K": 0.168, "150 K": 0.267, "200 K": 0.349, "250 K": 0.41, "300 K": 0.456, "400 K": 0.516, "500 K": 0.55, "600 K": 0.571}, "vibrational_entropy_at_300_k_j_per_k_and_mole_of_atoms": 17.6, "zero_point_energy_mev_per_atom": 73.8}, "vibrations": {"method": "Our sums over the same harmonic r²SCAN+rVV10 modes and Allen–Feldman diffusivities of our DFT code, with the cells pooled. A participation ratio is 1 where all atoms share a mode's energy equally.", "known_error": "They weren't checked against measurements. In four cells of various glasses, VASP's wavenumbers agreed within about 5 cm⁻¹ (root mean square). So small a cell describes the lowest band poorly, and overstates a localised mode's participation ratio.", "columns": ["per cent of the modes", "their mean diffusivity in mm²/s", "per cent of the conductivity at 300 K", "their mean participation ratio at Γ", "per cent of the infrared intensity at Γ, by the Born charges of every cell"], "by_wavenumber_per_cm": {"0 to 50": [1.1, 1.26, 4.6, 0.17, 0.2], "50 to 100": [5.0, 0.652, 11.0, 0.24, 0.7], "100 to 150": [7.8, 0.52, 13.5, 0.27, 1.5], "150 to 200": [8.5, 0.465, 12.7, 0.33, 3.2], "200 to 250": [8.1, 0.413, 10.4, 0.4, 5.3], "250 to 300": [8.1, 0.38, 9.2, 0.43, 9.0], "300 to 350": [7.6, 0.344, 7.3, 0.43, 9.9], "350 to 400": [7.5, 0.32, 6.3, 0.41, 11.3], "400 to 450": [7.4, 0.328, 5.9, 0.39, 11.9], "450 to 500": [7.2, 0.32, 5.2, 0.38, 11.2], "500 to 550": [6.7, 0.301, 4.2, 0.34, 9.8], "550 to 600": [5.3, 0.286, 2.8, 0.32, 7.9], "600 to 650": [4.3, 0.278, 2.0, 0.29, 4.1], "650 to 700": [4.3, 0.275, 1.8, 0.27, 4.2], "700 to 750": [4.1, 0.258, 1.5, 0.26, 3.2], "750 to 800": [3.4, 0.238, 1.0, 0.19, 3.2], "800 to 850": [2.4, 0.198, 0.5, 0.13, 2.0], "850 to 900": [1.1, 0.131, 0.1, 0.06, 1.1], "900 to 950": [0.3, 0.064, 0.0, 0.03, 0.4], "950 to 1000": [0.1, 0.038, 0.0, 0.02, 0.1]}}, "dielectric_response": {"method": "Perturbation theory in r²SCAN+rVV10 by our DFT code, on a shifted 2×2×2 mesh, with the ions' part from the harmonic modes at Γ. One soft mode can dominate that part in a cell, so these are medians over every cell.", "known_error": "These weren't themselves checked against measurements. In 356 oxide cells both constants were a median 2% above those of a method in VASP, whose static constant erred by about 25% against measured oxides. That one was 1.6 to 1.8 times too high for five of nine films with much La or Zr, and only 0.4 to 0.6 of the four highest measured constants, those of Nb₂O₅, SrTa₂O₆, LaLuO₃ and a bismuth borate.", "electronic_dielectric_constant": 4.42, "static_dielectric_constant": 19.9, "mean_born_charges_e": {"Al": 2.93, "Hf": 4.74, "N": -2.94, "O": -2.4, "Y": 3.91, "Zr": 4.89}}, "run_times": ["r²SCAN+rVV10 relaxation, perturbation theory with a field and Allen–Feldman sums in our DFT code, 6 runs (97 to 102 atoms): 441 to 604 s each on 16 vCPUs (AMD EPYC)."]}